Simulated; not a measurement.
{"formula": "RbCrUO6(OH)·H2O", "space_group": "P2_1/c", "property": "phonon spectrum", "method": {"name": "harmonic phonons by finite displacements in r²SCAN", "program": "The DFT code for the forces and phonopy 4.13 for the interpolation, with our own scripts for the force constants and sums", "known_error": "In our tests of r²SCAN on insulators without moments, the highest optical frequency at Γ, without any longitudinal shift, was typically 1.3% from the measured one (91 crystals) and the entropy at 298 K 1.2% (62), with nine in ten within about 6 and 4%, but one soft polar mode was 30% too low."}, "notes": ["The force constants are from frozen waves at 8 distinct wavevectors, on a superlattice that is at least 16 Å across.", "The LO–TO splitting is from Born charges and ε∞ found by perturbation theory with r²SCAN.", "The optical frequencies at Γ are without the shift of the longitudinal modes.", "The sums over the modes are given whether or not the crystal survives to each temperature, and leave out anharmonicity and thermal expansion.", "An instability between the calculated wavevectors could be missed, as could a weak one to a uniform strain.", "The Debye temperature is that of a Debye spectrum with the same mean frequency, and can lie far from the usual one, which rests on the sound waves.", "The dispersion's lines are in the reciprocal axes of the conventional cell, and run from Γ up to the wave that doubles the primitive cell. A point with * is interpolated, which is least sure for the lowest branches, and can make a real mode imaginary. At ζ = 0 the longitudinal modes have their shift for that direction. Only the lowest and the highest modes are listed, and … stands for the rest.", "Wavevectors q are in the reciprocal axes of the conventional cell.", "The vibrations are calculated without spin–orbit coupling, which can shift them with such heavy atoms.", "The remaining notes are on the crystal's structure and ground state.", "Where empty 5f levels set the gap, that in r²SCAN can be far narrower than a hybrid functional's, and we haven't tested it against measurement.", "With spin–orbit coupling a gap in r²SCAN is usually too narrow, so it needn't be nearer the real one than the gap without."], "caution": "The crystal's structure or ground state is in some doubt; see the notes after the results.", "structure": {"cell": {"a": 8.23, "b": 11.599, "c": 9.224, "beta": 112.78}, "sites": [["Rb", "4e", 0.086, 0.2138, 0.4892], ["Cr", "4e", 0.298, 0.6428, 0.4788], ["U", "4e", 0.477, 0.5761, 0.1798], ["O", "4e", 0.0277, 0.6075, 0.7597], ["O", "4e", 0.1026, 0.62, 0.3519], ["O", "4e", 0.2837, 0.4916, 0.145], ["O", "4e", 0.2938, 0.7434, 0.0844], ["O", "4e", 0.3314, 0.1622, 0.2904], ["O", "4e", 0.3666, 0.5292, 0.5932], ["O", "4e", 0.4036, 0.5831, 0.9049], ["O", "4e", 0.4341, 0.6713, 0.3892], ["H", "4e", 0.0237, 0.0324, 0.7775], ["H", "4e", 0.1543, 0.5937, 0.8045], ["H", "4e", 0.4275, 0.6591, 0.8729]], "relaxed_in": "r²SCAN", "starting_structure": "a measured one from the Crystallography Open Database"}, "values": {"has_imaginary_modes": false, "highest_frequency_cm-1": 3666, "optical_frequencies_at_gamma_cm-1": [37, 41, 41, 43, 44, 47, 48, 50, 51, 52, 59, 63, 64, 66, 66, 68, 69, 76, 79, 80, 84, 86, 86, 91, 99, 99, 105, 107, 108, 111, 111, 113, 114, 114, 123, 123, 129, 132, 134, 135, 142, 146, 147, 150, 153, 154, 167, 170, 170, 172, 173, 177, 179, 186, 187, 190, 191, 196, 196, 199, 203, 223, 224, 230, 234, 234, 235, 238, 239, 244, 245, 246, 255, 270, 271, 271, 271, 323, 325, 327, 333, 334, 347, 347, 353, 360, 363, 363, 364, 373, 375, 376, 378, 380, 382, 396, 399, 401, 407, 408, 415, 421, 429, 437, 438, 490, 491, 492, 492, 564, 564, 576, 579, 602, 602, 613, 615, 719, 720, 731, 734, 780, 781, 802, 803, 810, 813, 821, 822, 834, 838, 839, 869, 880, 888, 897, 897, 902, 909, 913, 920, 928, 944, 957, 958, 986, 988, 991, 997, 1666, 1667, 1667, 1667, 3555, 3556, 3557, 3559, 3598, 3600, 3601, 3607, 3650, 3650, 3651, 3653], "highest_longitudinal_frequency_at_gamma_cm-1": 3666, "frequencies_at_zone_boundary_cm-1": {"q = (1/2, 0, 0)": [19, 24, 36, 38, 38, 40, 43, 45, 46, 47, 48, 57, 58, 58, 61, 64, 64, 65, 66, 73, 74, 76, 80, 83, 86, 89, 90, 102, 103, 104, 107, 107, 107, 111, 114, 114, 117, 120, 123, 124, 134, 135, 137, 142, 144, 147, 149, 149, 161, 164, 166, 169, 174, 175, 177, 180, 182, 186, 188, 191, 197, 198, 202, 204, 222, 224, 232, 234, 235, 236, 239, 239, 244, 245, 247, 259, 270, 270, 272, 273, 324, 325, 328, 333, 337, 344, 348, 352, 362, 363, 363, 365, 372, 375, 376, 376, 377, 381, 395, 397, 405, 407, 411, 415, 429, 432, 440, 444, 488, 488, 490, 499, 567, 568, 574, 574, 605, 606, 611, 614, 719, 720, 731, 734, 781, 782, 799, 803, 809, 816, 819, 832, 833, 839, 842, 868, 880, 888, 893, 896, 903, 907, 921, 929, 930, 945, 953, 955, 989, 991, 1008, 1010, 1666, 1667, 1668, 1668, 3556, 3556, 3559, 3561, 3598, 3599, 3602, 3605, 3650, 3650, 3653, 3665], "q = (0, 1/2, 0)": [21, 21, 29, 29, 40, 40, 45, 45, 48, 48, 50, 50, 51, 51, 62, 62, 66, 66, 74, 74, 76, 76, 83, 83, 86, 86, 94, 94, 104, 104, 108, 108, 110, 110, 112, 112, 116, 116, 130, 130, 132, 132, 142, 142, 146, 146, 154, 154, 163, 163, 172, 172, 174, 174, 180, 180, 184, 184, 191, 191, 195, 195, 203, 203, 225, 225, 233, 233, 235, 235, 242, 242, 244, 244, 255, 255, 270, 270, 272, 272, 324, 324, 331, 331, 347, 347, 352, 352, 358, 358, 366, 366, 373, 373, 378, 378, 381, 381, 400, 400, 404, 404, 414, 414, 421, 421, 440, 440, 490, 490, 495, 495, 564, 564, 578, 578, 602, 602, 613, 613, 719, 719, 733, 733, 780, 780, 804, 804, 812, 812, 822, 822, 838, 838, 854, 854, 898, 898, 903, 903, 903, 903, 924, 924, 950, 950, 959, 959, 989, 989, 992, 992, 1666, 1666, 1668, 1668, 3555, 3555, 3558, 3558, 3600, 3600, 3607, 3607, 3650, 3650, 3654, 3654], "q = (1/2, 1/2, 0)": [23, 23, 30, 30, 39, 39, 45, 45, 47, 47, 50, 50, 53, 53, 63, 63, 65, 65, 73, 73, 79, 79, 85, 85, 86, 86, 93, 93, 105, 105, 106, 106, 109, 109, 113, 113, 118, 118, 129, 129, 138, 138, 139, 139, 144, 144, 151, 151, 159, 159, 172, 172, 177, 177, 180, 180, 181, 181, 189, 189, 197, 197, 202, 202, 223, 223, 233, 233, 236, 236, 243, 243, 244, 244, 251, 251, 270, 270, 273, 273, 324, 324, 331, 331, 345, 345, 353, 353, 357, 357, 366, 366, 373, 373, 376, 376, 380, 380, 399, 399, 404, 404, 416, 416, 424, 424, 446, 446, 488, 488, 493, 493, 567, 567, 573, 573, 604, 604, 613, 613, 720, 720, 732, 732, 781, 781, 806, 806, 807, 807, 822, 822, 837, 837, 855, 855, 894, 894, 900, 900, 908, 908, 920, 920, 935, 935, 952, 952, 991, 991, 1006, 1006, 1667, 1667, 1668, 1668, 3556, 3556, 3559, 3559, 3600, 3600, 3603, 3603, 3650, 3650, 3658, 3658], "q = (1/2, 0, 1/2)": [25, 25, 34, 34, 43, 43, 45, 45, 51, 51, 55, 55, 56, 56, 59, 59, 66, 66, 70, 70, 75, 75, 79, 79, 91, 91, 97, 97, 100, 100, 106, 106, 110, 110, 111, 111, 123, 123, 126, 126, 135, 135, 141, 141, 144, 144, 146, 146, 163, 163, 172, 172, 174, 174, 181, 181, 182, 182, 192, 192, 198, 198, 203, 203, 223, 223, 231, 231, 237, 237, 238, 238, 245, 245, 254, 254, 271, 271, 275, 275, 326, 326, 333, 333, 344, 344, 346, 346, 356, 356, 370, 370, 372, 372, 377, 377, 387, 387, 397, 397, 404, 404, 416, 416, 431, 431, 436, 436, 486, 486, 496, 496, 567, 567, 576, 576, 606, 606, 611, 611, 722, 722, 735, 735, 791, 791, 802, 802, 808, 808, 816, 816, 838, 838, 875, 875, 878, 878, 893, 893, 911, 911, 924, 924, 931, 931, 964, 964, 990, 990, 997, 997, 1667, 1667, 1667, 1667, 3556, 3556, 3558, 3558, 3599, 3599, 3603, 3603, 3651, 3651, 3653, 3653], "q = (0, 0, 1/2)": [28, 28, 35, 35, 37, 37, 45, 45, 50, 50, 53, 53, 57, 57, 60, 60, 63, 63, 71, 71, 75, 75, 83, 83, 90, 90, 96, 96, 101, 101, 108, 108, 110, 110, 112, 112, 124, 124, 127, 127, 132, 132, 137, 137, 144, 144, 152, 152, 164, 164, 169, 169, 172, 172, 179, 179, 184, 184, 191, 191, 199, 199, 204, 204, 224, 224, 231, 231, 234, 234, 239, 239, 243, 243, 257, 257, 273, 273, 276, 276, 327, 327, 337, 337, 343, 343, 350, 350, 355, 355, 372, 372, 373, 373, 378, 378, 382, 382, 397, 397, 407, 407, 417, 417, 425, 425, 434, 434, 491, 491, 492, 492, 570, 570, 573, 573, 607, 607, 611, 611, 722, 722, 738, 738, 790, 790, 806, 806, 810, 810, 814, 814, 840, 840, 874, 874, 877, 877, 897, 897, 912, 912, 914, 914, 927, 927, 968, 968, 992, 992, 1000, 1000, 1667, 1667, 1667, 1667, 3556, 3556, 3557, 3557, 3598, 3598, 3604, 3604, 3650, 3650, 3654, 3654], "q = (0, 1/2, 1/2)": [29, 29, 36, 36, 40, 40, 45, 45, 45, 45, 52, 52, 56, 56, 57, 57, 60, 60, 73, 73, 73, 73, 88, 88, 89, 89, 99, 99, 100, 100, 109, 109, 111, 111, 111, 111, 126, 126, 128, 128, 137, 137, 138, 138, 144, 144, 148, 148, 158, 158, 168, 168, 173, 173, 180, 180, 188, 188, 189, 189, 200, 200, 201, 201, 224, 224, 231, 231, 234, 234, 240, 240, 243, 243, 257, 257, 274, 274, 274, 274, 327, 327, 336, 336, 341, 341, 349, 349, 359, 359, 366, 366, 373, 373, 378, 378, 384, 384, 404, 404, 404, 404, 410, 410, 433, 433, 433, 433, 492, 492, 492, 492, 570, 570, 573, 573, 608, 608, 610, 610, 722, 722, 738, 738, 795, 795, 800, 800, 808, 808, 814, 814, 842, 842, 854, 854, 899, 899, 903, 903, 907, 907, 911, 911, 928, 928, 964, 964, 992, 992, 1001, 1001, 1667, 1667, 1667, 1667, 3556, 3556, 3558, 3558, 3600, 3600, 3603, 3603, 3651, 3651, 3654, 3654], "q = (1/2, 1/2, 1/2)": [33, 33, 39, 39, 42, 42, 46, 46, 46, 46, 53, 53, 56, 56, 57, 57, 62, 62, 70, 70, 78, 78, 86, 86, 90, 90, 98, 98, 98, 98, 106, 106, 110, 110, 110, 110, 122, 122, 125, 125, 136, 136, 138, 138, 145, 145, 150, 150, 165, 165, 166, 166, 174, 174, 178, 178, 189, 189, 189, 189, 199, 199, 202, 202, 224, 224, 231, 231, 236, 236, 240, 240, 244, 244, 255, 255, 271, 271, 275, 275, 327, 327, 334, 334, 340, 340, 347, 347, 359, 359, 366, 366, 374, 374, 379, 379, 388, 388, 401, 401, 403, 403, 413, 413, 432, 432, 435, 435, 488, 488, 495, 495, 566, 566, 576, 576, 607, 607, 610, 610, 721, 721, 736, 736, 792, 792, 801, 801, 810, 810, 812, 812, 841, 841, 856, 856, 892, 892, 894, 894, 914, 914, 925, 925, 931, 931, 964, 964, 993, 993, 994, 994, 1667, 1667, 1667, 1667, 3557, 3557, 3558, 3558, 3600, 3600, 3603, 3603, 3651, 3651, 3652, 3652]}, "dispersion_cm-1": {"(ζ, 0, 0)": {"ζ = 0": [0, 0, 0, 37, 41, 41, 44, 45, 47, 49, 50, 51, 52, 60, 63, 63, 66, "…", 3601, 3607, 3650, 3650, 3651, 3665], "ζ = 1/4*": [13, 17, 27, 36, 41, 41, 44, 44, 44, 47, 49, 54, 54, 58, 61, "…", 3606, 3650, 3650, 3652, 3665], "ζ = 1/2": [19, 24, 36, 38, 38, 41, 43, 45, 46, 47, 48, 57, 58, 58, 61, "…", 3605, 3649, 3650, 3653, 3665]}, "(0, ζ, 0)": {"ζ = 0": [0, 0, 0, 38, 41, 41, 43, 44, 47, 48, 51, 51, 52, 59, 63, 63, 66, 66, "…", 3607, 3650, 3651, 3653, 3654], "ζ = 1/4*": [10, 16, 20, 34, 38, 40, 44, 46, 48, 48, 49, 50, 53, 58, 60, "…", 3607, 3650, 3651, 3653, 3654], "ζ = 1/2": [21, 21, 29, 29, 40, 40, 45, 45, 48, 48, 50, 50, 51, 51, 62, 62, 66, 66, 74, 74, 76, 76, 83, 83, 86, 86, 94, 94, 104, 104, "…", 3558, 3558, 3601, 3601, 3607, 3607, 3650, 3650, 3653, 3653]}, "(0, 0, ζ)": {"ζ = 0": [0, 0, 0, 37, 41, 41, 43, 44, 47, 50, 50, 51, 52, 60, 63, 63, 66, "…", 3601, 3607, 3650, 3650, 3651, 3657], "ζ = 1/4*": [16, 21, 28, 35, 41, 41, 42, 44, 46, 49, 51, 52, 55, 56, 60, "…", 3606, 3650, 3650, 3652, 3656], "ζ = 1/2": [28, 28, 35, 35, 37, 37, 45, 45, 50, 50, 53, 53, 57, 57, 60, 60, 63, 63, 71, 71, 75, 75, 83, 83, 90, 90, 96, 96, 101, 101, "…", 3557, 3557, 3598, 3598, 3604, 3604, 3650, 3650, 3654, 3654]}}, "density_of_states": {"bin_width_cm-1": 200, "percent_of_modes": [37, 22, 10, 6, 15, 1, 0, 0, 2, 0, 0, 0, 0, 0, 0, 0, 0, 3, 4]}, "mean_frequency_cm-1": 631, "mean_frequency_by_element_cm-1": {"Rb": 65, "Cr": 447, "U": 138, "O": 402, "H": 1655}, "debye_temperature_of_the_mean_frequency_K": 1210, "widest_gap_cm-1": 1887, "branch_groups": [{"branches": 64, "range_cm-1": [0, 205], "kinetic_energy_percent": {"O": 56, "Rb": 19, "U": 16}}, {"branches": 16, "range_cm-1": [221, 279], "kinetic_energy_percent": {"O": 88}}, {"branches": 28, "range_cm-1": [323, 446], "kinetic_energy_percent": {"O": 87}}, {"branches": 4, "range_cm-1": [485, 503], "kinetic_energy_percent": {"H": 87, "O": 12}}, {"branches": 4, "range_cm-1": [564, 579], "kinetic_energy_percent": {"H": 96}}, {"branches": 4, "range_cm-1": [602, 615], "kinetic_energy_percent": {"H": 93}}, {"branches": 4, "range_cm-1": [719, 738], "kinetic_energy_percent": {"H": 92}}, {"branches": 24, "range_cm-1": [780, 978], "kinetic_energy_percent": {"O": 70, "H": 16, "Cr": 12}}, {"branches": 4, "range_cm-1": [986, 1019], "kinetic_energy_percent": {"O": 71, "Cr": 28}}, {"branches": 4, "range_cm-1": [1666, 1668], "kinetic_energy_percent": {"H": 93}}, {"branches": 4, "range_cm-1": [3555, 3561], "kinetic_energy_percent": {"H": 95}}, {"branches": 4, "range_cm-1": [3598, 3607], "kinetic_energy_percent": {"H": 94}}, {"branches": 4, "range_cm-1": [3649, 3666], "kinetic_energy_percent": {"H": 93}}], "zero_point_energy_meV_per_atom": 117.3, "vibrational_free_energy_meV_per_atom": {"50 K": 117, "100 K": 114, "200 K": 101, "298 K": 82, "600 K": -10, "1000 K": -181}, "vibrational_entropy_J_per_K_mol_atoms": {"50 K": 3.2, "100 K": 8.0, "200 K": 16.0, "298 K": 22.1, "600 K": 35.4, "1000 K": 46.4}, "isochoric_heat_capacity_J_per_K_mol_atoms": {"50 K": 4.8, "100 K": 9.1, "200 K": 14.0, "298 K": 16.9, "600 K": 20.7, "1000 K": 22.4}, "isochoric_specific_heat_at_298_K_J_per_g_K": 0.466, "mean_on_site_force_constant_N_per_m": {"Rb": 26, "Cr": 991, "U": 729, "O": 304, "H": 273}, "rms_displacement_along_one_axis_at_298_K_Å": {"Rb": 0.183, "Cr": 0.12, "U": 0.115, "O": 0.162, "H": 0.214}, "rms_displacement_along_one_axis_at_0_K_Å": {"Rb": 0.06, "Cr": 0.044, "U": 0.033, "O": 0.073, "H": 0.15}, "rms_displacement_by_axis_at_298_K_Å": {"Rb": {"a": 0.184, "b": 0.193, "c": 0.179}, "Cr": {"a": 0.14, "b": 0.114, "c": 0.106}, "U": {"a": 0.123, "b": 0.112, "c": 0.101}, "O": {"a": 0.17, "b": 0.154, "c": 0.16}, "H": {"a": 0.228, "b": 0.191, "c": 0.232}}}, "ground_state": {"method": "r²SCAN", "program": "dft", "energy_above_hull_meV_per_atom": 0, "magnetic_order": "none"}, "notes_on_the_results": {"notes": ["The zone's boundary is listed only where a wave doubles the cell. The softest mode there has 57% of its kinetic energy on U, 26% on O and 12% on Cr, and moves the atoms mostly along c.", "The remaining notes are on the crystal's structure and ground state.", "The ground state's band edges weren't searched for again with spin–orbit coupling, so its gap with that may be too wide."]}, "run_times": {"this_property": ["r²SCAN single point, 384 runs: from 16 s (56 atoms, 32 k-points) to 4.7 min (112 atoms, 16 k-points) on 16 vCPUs, summing to 10 h.", "r²SCAN DFPT permittivity and Born charges with their ground state (56 atoms, 20 k-points, 80-point k-mesh for the field's response in a reduced basis): 9.7 min on 16 vCPUs (AMD EPYC).", "phonopy, phonon spectrum and thermal properties from given force constants (56 atoms): 17 s on 4 vCPUs (AMD EPYC).", "phonopy, phonon density of states from given force constants (56 atoms): 6 s on 4 vCPUs (AMD EPYC).", "phonopy, phonon dispersion from given force constants (56 atoms): 3 s on 4 vCPUs (AMD EPYC).", "Together these used 164 vCPU-hours."]}}